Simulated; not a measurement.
{"series": "Pd through openings in monolayer 1H-WSe₂", "what_changes": "the opening", "about": "These values are gathered from the members' own records, and the series may have further members that aren't given here. A pair of members is compared in the methods that have both. The methods disagree on it if two put it in opposite orders, each by more than any stated margin, and it's otherwise too close to tell if one is within that margin. Signs are counted likewise. A percentage is null where the mean size is within the margin. Agreement between methods doesn't show that they're right.", "quantities": [{"quantity": "the barrier for one neutral atom to pass through, from where it lands on the upper face (0 where it falls into the opening; a low one can hide a deep trap, as it leaves out the energy to get away), in eV", "methods_and_checks": ["Plane-wave PAW DFT in our DFT code, on a neutral, free-standing sheet. r²SCAN+rVV10 (in TaS₂ and NbS₂, rev-vdW-DF2) relaxed the minima and paths, which the learned potential PET-MAD-S 1.6 proposed, and the other functionals are single points at its structures. The barriers are unchecked, as we found no measured one for a metal's passage through a known opening. Against related measurements, mostly on supported sheets or bulk crystals, r²SCAN+rVV10 missed two of our marks. Taking a top under the free atom's energy plus 0.3 eV as passable, it gave 4 of 5 reported outcomes (3 of them inferred with DFT's help), but not the only one that was blocked, Au at bilayer silica. For K on graphene it gave a binding 46% (0.46 eV) stronger, and a height just over 7% lower, than those on graphite, against marks of 25% and 7%. It met our marks on 6 bond lengths in graphene's holes (1.2% off on average; 4 are EXAFS fits of N-doped carbon powders) and on adatoms' sites and magnetism (5 of 6 right, but not Co's site). The search can miss a lower path or minimum. A second one, with other random starts and twice the effort, moved 5 of 58 random cases' barriers by over 0.1 eV: one down by 0.4 eV (53%), and four up by 8 to 14%. Another learned potential led DFT to a barrier over 0.1 eV lower in 2 of 27 (by 4 to 5%), and to such a deeper minimum in 1 of 28 (by 7% of its binding). Cells about twice as large moved 10 barriers by 0.05 eV on average (1.5% of their mean, but 45% of the smallest), and their binding energies by up to 7%, though the cases that depend most on the k-mesh weren't among them. In 4 cases VASP, on the same structures, differed by up to 0.02 eV in the barrier (at most 8%) and up to 0.13 eV in the binding energy (29% of that one)."], "members": [{"member": "O in place of one Se of the upper face", "r²SCAN+rVV10": 3.44, "HSE06+rVV10": 3.47, "rev-vdW-DF2": 3.4, "RPBE": 3.81}, {"member": "no defect", "r²SCAN+rVV10": 3.8, "HSE06+rVV10": 3.97, "rev-vdW-DF2": 3.73, "RPBE": 4.12}, {"member": "one Se vacancy in the upper face", "r²SCAN+rVV10": 5.26, "HSE06+rVV10": 5.52, "rev-vdW-DF2": 5.1, "RPBE": 5.22}, {"member": "one W vacancy", "note": "In r²SCAN+rVV10 the opening holds the atom 4.1 eV more tightly than the perfect sheet does, so getting away costs more than passing.", "r²SCAN+rVV10": 0.04, "HSE06+rVV10": 0.04, "rev-vdW-DF2": 0.04, "RPBE": 0.04}, {"member": "two Se vacancies, one in each face and as close as they can be", "r²SCAN+rVV10": 2.96, "HSE06+rVV10": 3.1, "rev-vdW-DF2": 2.93, "RPBE": 3.12}, {"member": "two neighbouring Se vacancies in the upper face", "r²SCAN+rVV10": 4.48, "HSE06+rVV10": 4.7, "rev-vdW-DF2": 4.35, "RPBE": 4.4}, {"member": "a vacancy of one W and three of its Se neighbours (cut from the upper face)", "note": "From below the atom can stop at a height of -1.4 Å, but a way that never rises more than 0.1 eV above that leads on to a minimum that is 0.58 eV lower, in r²SCAN+rVV10 on the coarser k-mesh. So that minimum is taken as the landing. A negative barrier means that those single points put the top's structure under the landing's, so that they show no barrier at that structure. In r²SCAN+rVV10 the opening holds the atom 2.7 eV more tightly than the perfect sheet does, so getting away costs more than passing.", "r²SCAN+rVV10": 0.03, "HSE06+rVV10": 0.02, "rev-vdW-DF2": 0.02, "RPBE": -0.02}, {"member": "two neighbouring empty Se columns", "note": "In r²SCAN+rVV10 the opening holds the atom 2.2 eV more tightly than the perfect sheet does, so getting away costs more than passing.", "r²SCAN+rVV10": 1.4, "HSE06+rVV10": 1.4, "rev-vdW-DF2": 1.54, "RPBE": 1.84}, {"member": "a vacancy of one W and all its six Se neighbours", "note": "A negative barrier means that those single points put the top's structure under the landing's, so that they show no barrier at that structure. In r²SCAN+rVV10 the opening holds the atom 3.0 eV more tightly than the perfect sheet does, so getting away costs more than passing. ", "r²SCAN+rVV10": 0.0, "HSE06+rVV10": 0.04, "rev-vdW-DF2": -0.01, "RPBE": -0.01}], "agreement": {"margin": 0.1, "all methods": {"on_each_member's_sign": {"agree": 6, "disagree": 0}, "on_each_pair's_order": {"agree": 33, "disagree": 0}}, "HSE06+rVV10 against r²SCAN+rVV10": {"on_each_member's_sign": {"agree": 6, "disagree": 0}, "on_each_pair's_order": {"agree": 33, "disagree": 0}, "mean_difference": 0.0944, "mean_absolute_difference_as_percent_of_the_mean_size": 4.1, "mean_absolute_difference_in_changes_between_members_as_percent_of_their_mean_size": 5.0}, "rev-vdW-DF2 against r²SCAN+rVV10": {"on_each_member's_sign": {"agree": 6, "disagree": 0}, "on_each_pair's_order": {"agree": 33, "disagree": 0}, "mean_difference": -0.0344, "mean_absolute_difference_as_percent_of_the_mean_size": 2.8, "mean_absolute_difference_in_changes_between_members_as_percent_of_their_mean_size": 4.0}, "RPBE against r²SCAN+rVV10": {"on_each_member's_sign": {"agree": 6, "disagree": 0}, "on_each_pair's_order": {"agree": 33, "disagree": 0}, "mean_difference": 0.123, "mean_absolute_difference_as_percent_of_the_mean_size": 6.9, "mean_absolute_difference_in_changes_between_members_as_percent_of_their_mean_size": 9.6}}}, {"quantity": "the atom's binding energy in the deepest minimum that was found at the opening with the sheet's atoms in their places, from the free atom (positive where it binds), in eV", "methods_and_checks": ["Plane-wave PAW DFT in our DFT code, on a neutral, free-standing sheet. r²SCAN+rVV10 (in TaS₂ and NbS₂, rev-vdW-DF2) relaxed the minima and paths, which the learned potential PET-MAD-S 1.6 proposed, and the other functionals are single points at its structures. The barriers are unchecked, as we found no measured one for a metal's passage through a known opening. Against related measurements, mostly on supported sheets or bulk crystals, r²SCAN+rVV10 missed two of our marks. Taking a top under the free atom's energy plus 0.3 eV as passable, it gave 4 of 5 reported outcomes (3 of them inferred with DFT's help), but not the only one that was blocked, Au at bilayer silica. For K on graphene it gave a binding 46% (0.46 eV) stronger, and a height just over 7% lower, than those on graphite, against marks of 25% and 7%. It met our marks on 6 bond lengths in graphene's holes (1.2% off on average; 4 are EXAFS fits of N-doped carbon powders) and on adatoms' sites and magnetism (5 of 6 right, but not Co's site). The search can miss a lower path or minimum. A second one, with other random starts and twice the effort, moved 5 of 58 random cases' barriers by over 0.1 eV: one down by 0.4 eV (53%), and four up by 8 to 14%. Another learned potential led DFT to a barrier over 0.1 eV lower in 2 of 27 (by 4 to 5%), and to such a deeper minimum in 1 of 28 (by 7% of its binding). Cells about twice as large moved 10 barriers by 0.05 eV on average (1.5% of their mean, but 45% of the smallest), and their binding energies by up to 7%, though the cases that depend most on the k-mesh weren't among them. In 4 cases VASP, on the same structures, differed by up to 0.02 eV in the barrier (at most 8%) and up to 0.13 eV in the binding energy (29% of that one)."], "members": [{"member": "O in place of one Se of the upper face", "r²SCAN+rVV10": 2.27, "HSE06+rVV10": 1.88, "rev-vdW-DF2": 1.97, "RPBE": 1.19}, {"member": "no defect", "r²SCAN+rVV10": 2.26, "HSE06+rVV10": 1.88, "rev-vdW-DF2": 1.96, "RPBE": 1.16}, {"member": "one Se vacancy in the upper face", "r²SCAN+rVV10": 4.67, "HSE06+rVV10": 4.28, "rev-vdW-DF2": 4.28, "RPBE": 3.29}, {"member": "one W vacancy", "r²SCAN+rVV10": 6.35, "HSE06+rVV10": 6.17, "rev-vdW-DF2": 5.7, "RPBE": 4.59}, {"member": "two Se vacancies, one in each face and as close as they can be", "r²SCAN+rVV10": 4.31, "HSE06+rVV10": 3.93, "rev-vdW-DF2": 3.95, "RPBE": 3.04}, {"member": "two neighbouring Se vacancies in the upper face", "r²SCAN+rVV10": 4.7, "HSE06+rVV10": 4.3, "rev-vdW-DF2": 4.32, "RPBE": 3.34}, {"member": "a vacancy of one W and three of its Se neighbours (cut from the upper face)", "r²SCAN+rVV10": 4.96, "HSE06+rVV10": 4.46, "rev-vdW-DF2": 4.65, "RPBE": 3.82}, {"member": "two neighbouring empty Se columns", "r²SCAN+rVV10": 4.44, "HSE06+rVV10": 4.06, "rev-vdW-DF2": 4.06, "RPBE": 3.15}, {"member": "a vacancy of one W and all its six Se neighbours", "r²SCAN+rVV10": 5.26, "HSE06+rVV10": 4.52, "rev-vdW-DF2": 4.96, "RPBE": 4.18}], "agreement": {"margin": 0.1, "all methods": {"on_each_member's_sign": {"agree": 9, "disagree": 0}, "on_each_pair's_order": {"agree": 33, "disagree": 0}}, "HSE06+rVV10 against r²SCAN+rVV10": {"on_each_member's_sign": {"agree": 9, "disagree": 0}, "on_each_pair's_order": {"agree": 33, "disagree": 0}, "mean_difference": -0.416, "mean_absolute_difference_as_percent_of_the_mean_size": 9.5, "mean_absolute_difference_in_changes_between_members_as_percent_of_their_mean_size": 9.9}, "rev-vdW-DF2 against r²SCAN+rVV10": {"on_each_member's_sign": {"agree": 9, "disagree": 0}, "on_each_pair's_order": {"agree": 34, "disagree": 0, "too_close_to_tell": 2}, "mean_difference": -0.374, "mean_absolute_difference_as_percent_of_the_mean_size": 8.6, "mean_absolute_difference_in_changes_between_members_as_percent_of_their_mean_size": 7.1}, "RPBE against r²SCAN+rVV10": {"on_each_member's_sign": {"agree": 9, "disagree": 0}, "on_each_pair's_order": {"agree": 34, "disagree": 0, "too_close_to_tell": 2}, "mean_difference": -1.27, "mean_absolute_difference_as_percent_of_the_mean_size": 29.2, "mean_absolute_difference_in_changes_between_members_as_percent_of_their_mean_size": 16.0}}}]}